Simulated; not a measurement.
{"formula": "EuMgAg5", "space_group": "I-4m2", "property": "orbital make-up of the electronic states", "method": {"name": "r²SCAN, with Löwdin's projections of the states", "program": "our DFT code", "known_error": "In our tests on 61 crystals, our DFT code and VASP agreed within 0.05 eV on a centre and 1 point on a share nine times in ten, but another choice of orbitals often changes a share by 10 to 60% of itself, and typically moves a centre by 0.1 eV, or by 0.3 for an early metal's d and 0.7 for a metal's p."}, "notes": ["Our DFT code projects the states on free atoms' orbitals, made orthogonal by Löwdin's method, and our own script averages over energy, so counts and shares are approximate.", "A shell's centre is the mean energy of the middle 80% of its filled states, over all its element's atoms, and its marks are the means around their 10% and 90% points. Its count includes its share of the bonds, so a formally empty shell has one too.", "Energies are from the Fermi level, and states are counted down to −12 eV, or −17 for Eu 5d. A shell may have gaps between its marks, so its centre is a mean and needn't be a level. Weight in a distant band can pull a mark far out, and the centre too.", "Densities of states are of both spins, and are converged to about 5%, except beside narrow peaks and in dips. Those at the Fermi level are averaged over about 0.1 eV, so beside a steep edge they take in its tail.", "The d shell of Eu is wide enough to take in part of the neighbours' states, so its weight in the filled states and at the Fermi level can be too high.", "These states are calculated without spin–orbit coupling, which would split Eu 4f.", "The remaining notes are on the crystal's structure and ground state.", "r²SCAN puts Eu's filled 4f levels too high, which narrows the gap of a compound of divalent Eu or closes it, and its volume can be 5% too small.", "r²SCAN can choose the wrong magnetic order in a metal."], "caution": "Some of these results are doubtful; see the notes after them.", "structure": {"cell": {"a": 7.21, "c": 5.452}, "sites": [["Eu", "2a", 0, 0, 0], ["Mg", "2c", 0, 0.5, 0.25], ["Ag", "2d", 0, 0.5, 0.75], ["Ag", "8g", 0.3059, 0.3059, 0]], "relaxed_in": "r²SCAN", "starting_structure": "a calculated one, made by putting other elements into a structure from the Materials Project or the Crystallography Open Database and relaxing it with the learned potential PET-OMat"}, "values": {"filled_shells": {"Eu 5d": {"electrons_per_atom": 1.9, "centre_eV": -2.7, "lower_mark_eV": -5.8, "upper_mark_eV": -0.3}, "Eu 4f": {"electrons_per_atom": 6.9, "centre_eV": -0.35, "lower_mark_eV": -0.4, "upper_mark_eV": -0.3}, "Ag 4d": {"electrons_per_atom": 9.8, "centre_eV": -4.97, "lower_mark_eV": -5.9, "upper_mark_eV": -3.9}}, "states_at_the_fermi_level_per_eV_per_atom": 0.47, "mean_states_per_eV_per_atom_in_ranges_from_the_fermi_level": {"−1.5 to 0 eV": 0.95, "−0.3 to 0 eV": 1.03, "0 to 0.3 eV": 0.4, "0 to 1.5 eV": 0.4}, "shares_at_the_fermi_level_percent": {"Eu 5d": 25, "Eu 4f": 19, "Ag 4d": 6, "the rest": 50}, "states_at_the_fermi_level_per_eV_per_atom_of_its_element": {"Eu 5d": 0.83, "Eu 4f": 0.62, "Ag 4d": 0.039}}, "ground_state": {"method": "r²SCAN", "program": "our DFT code", "energy_above_hull_meV_per_atom": 0, "magnetic_order": "ferromagnetic", "kind_of_order_is_decided_in_this_method": false}, "notes_on_the_results": {"notes": ["Within 1.5 eV of the Fermi level the density of states, per eV and atom and averaged over about 0.1 eV, is highest (4.60) at −0.35 eV. It stays above half of that from −0.47 to −0.23 eV. Within 1.5 eV of the Fermi level it is lowest (0.23) at the lower end of that range.", "The rest of the states lies in shells that aren't named, such as most elements' outer s, or in no orbital, as between the atoms. At the Fermi level it is so large that the named shells are a poor description. Most metals' empty p shells aren't projected on, so their neighbours' counts and shares take in part of that weight.", "The remaining notes are on the crystal's structure and ground state.", "The magnetic order is undecided, since the lowest states are too close to rank with confidence."]}, "run_times": {"this_property": ["Our DFT code, r²SCAN single point with density of states (7 atoms, 8×8×8 k-mesh, 15×15×15 k-mesh for the density of states, spin-polarised): 81 s on 16 vCPUs (Intel Xeon)."]}}